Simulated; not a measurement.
{"formula": "YVO4", "space_group": "I4_1/amd", "property": "Seebeck coefficient against doping and temperature", "of": {"carriers": "holes"}, "method": {"name": "Boltzmann equation at a constant relaxation time, on r²SCAN's bands with spin–orbit coupling", "program": "The DFT code and BoltzTraP2 26.3.1", "known_error": "In our only tests with gaps over 1 eV in r²SCAN, on three oxides and TiCoSb, whose gaps reach 2.2 eV, it fell short of all 14 measured coefficients, typically by a third."}, "notes": ["BoltzTraP2 interpolated the bands from 109 k-points that symmetry leaves distinct, and misses further points near the edges by about 1 meV.", "Each mass is that of one parabolic band with as many holes and the same conductivity or Seebeck coefficient.", "The values without an axis are for grains of all orientations side by side.", "While one sign of carrier conducts, the coefficient depends on how the relaxation time changes with energy, and not on its length. The second set of values has scattering in proportion to the density of states, which in doped crystals missed measurements by more, nearly always falling short, and sometimes had the wrong sign.", "Doping only moves the Fermi level in the static crystal's bands, which is crude at 10²¹ per cm³. Phonon drag and polarons are left out, and whether the crystal can be so doped or so heated isn't calculated.", "The remaining notes are on the crystal's structure and ground state.", "In our tests on thirteen oxides of pentavalent V, the gap in r²SCAN was from 13% narrower than the measured one to 30% wider, and more often wider."], "caution": "Some of these results are doubtful; see the notes after them.", "values": {"net_doping_per_cm3": [1e+18, 1e+19, 1e+20, 1e+21], "seebeck_coefficient_microvolt_per_K": {"300 K": [714, 516, 320, 142], "600 K": [818, 620, 423, 234], "900 K": [872, 673, 475, 280]}, "seebeck_coefficient_with_scattering_by_density_of_states_microvolt_per_K": {"300 K": [668, 470, 274, 96], "600 K": [755, 557, 360, 173], "900 K": [815, 617, 419, 228]}, "seebeck_coefficient_by_axis_microvolt_per_K": {"a": {"300 K": [704, 506, 310, 132], "600 K": [808, 609, 412, 225], "900 K": [864, 666, 468, 274]}, "c": {"300 K": [754, 556, 359, 172], "600 K": [849, 651, 453, 258], "900 K": [889, 691, 492, 295]}}, "conductivity_over_relaxation_time_1e18_per_ohm_m_s": {"300 K": [0.0068, 0.068, 0.68, 6.8], "600 K": [0.0067, 0.067, 0.67, 6.7], "900 K": [0.0065, 0.065, 0.65, 6.5]}, "conductivity_over_relaxation_time_by_axis_1e18_per_ohm_m_s": {"a": {"300 K": [0.0082, 0.082, 0.81, 7.7], "600 K": [0.0074, 0.074, 0.73, 7.1], "900 K": [0.0069, 0.069, 0.68, 6.7]}, "c": {"300 K": [0.004, 0.04, 0.41, 5.0], "600 K": [0.0053, 0.054, 0.54, 5.7], "900 K": [0.0058, 0.058, 0.58, 6.0]}}, "fermi_level_below_the_valence_band_top_eV": {"300 K": [-0.15, -0.09, -0.03, 0.05], "600 K": [-0.36, -0.24, -0.12, 0.02], "900 K": [-0.59, -0.41, -0.23, -0.04]}, "conductivity_mass_in_electron_masses": {"300 K": [4.1, 4.1, 4.1, 4.2], "600 K": [4.2, 4.2, 4.2, 4.2], "900 K": [4.3, 4.3, 4.3, 4.4]}, "seebeck_mass_in_electron_masses": {"300 K": [5.5, 5.5, 5.5, 5.6], "600 K": [6.2, 6.2, 6.2, 6.4], "900 K": [6.2, 6.2, 6.2, 6.3]}, "highest_power_factor_over_relaxation_time_1e10_W_per_m_K2_s": {"300 K": 14, "600 K": 37, "900 K": 51}, "doping_at_that_power_factor_per_cm3": {"300 K": 1e+21, "600 K": 1e+21, "900 K": 1e+21}, "seebeck_coefficient_at_that_power_factor_microvolt_per_K": {"300 K": 142, "600 K": 234, "900 K": 280}, "gap_of_these_bands_eV": 3.34}, "structure": {"origin_choice": 2, "cell": {"a": 7.129, "c": 6.284}, "sites": [["Y", "4a", 0, 0.75, 0.125], ["V", "4b", 0, 0.25, 0.375], ["O", "16h", 0, 0.066, 0.2014]], "relaxed_in": "r²SCAN", "starting_structure": "a measured one from the Crystallography Open Database"}, "ground_state": {"method": "r²SCAN", "program": "dft", "energy_above_hull_meV_per_atom": 0, "magnetic_order": "none"}, "notes_on_the_results": {"notes": ["The bands have a gap of 3.34 eV, against a gap of 3.34 eV without spin–orbit coupling.", "Within 0.3 eV of their top, the valence bands have maxima at Γ (one valley).", "The highest power factor is sought among the dopings of 10¹⁷ to 10²¹ per cm³ that give the coefficient the carriers' own sign, and leave the Fermi level within 0.5 eV of the gap. At 300, 600 and 900 K it is still rising at one of those limits.", "The remaining notes are on the crystal's structure and ground state.", "Only estimates put some other structures of this formula higher, so one may still be lower. They rest on stored DFT results in the DFT code's r²SCAN and the DFT code's r²SCAN+rVV10, shifted by a fit to the scale of the DFT code's r²SCAN. Only the shift depends on structures that a learned potential relaxed."]}, "run_times": {"this_property": ["r²SCAN+SOC single point with band energies, 2 runs (12 atoms, 4×4×4 k-mesh): 15 s (bands at 36 k-points) and 31 s (bands at 101 k-points) on 16 vCPUs (AMD EPYC).", "BoltzTraP2, band interpolation and Boltzmann transport (12 atoms, 13 bands, 109 irreducible k-points): 8 s on 4 vCPUs (AMD EPYC).", "BoltzTraP2, band interpolation and search for valleys (12 atoms, 13 bands, 109 irreducible k-points): 3 s on 4 vCPUs (AMD EPYC).", "Together these used 13 vCPU-minutes."]}}